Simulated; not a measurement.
{"property": "how strain changes a hop's barrier", "host": "polar orthorhombic HfO2", "formula": "HfO2", "defect": "an interstitial Mn", "symbol": "Mn_i", "method": "Plane-wave PAW DFT, in a supercell of 144 sites with one k-point away from Γ, Gaussian smearing of 0.01 eV and no symmetry, at 0 K and without vibrations, dispersion or spin–orbit coupling. The starts are the lowest form and the highest saddle of the lowest path for long-range travel that a search with elastic bands had found in r²SCAN, without strain and with an older build. r²SCAN relaxed the atoms to 0.005 eV/Å without strain, and to 0.01 at each strain of the series. The saddle, to twice those forces, came from a minimum-mode search that tested its curvature and order once but not its ends, and was mostly followed by relaxations across that mode and our own Newton steps along it. HSE06 and PBEsol each moved the atoms again, without strain. Each method has its own lattice and elastic constants, and its cutoff's middle is 570 eV in r²SCAN, 510 eV in HSE06 and 510 eV in PBEsol. Each relaxed cell was searched for lower electronic states, with an open shell's net spin held. A strained one starts from the unstrained structure and magnetic order, so another form may come lower under strain. Dipoles come from the stress less the perfect supercell's, averaged over the defect's own symmetry.", "known_error": "This kind missed its check against measurements. The main methods missed five measured migration volumes, all small, by 93% of their mean size on average. Only one was in a host with a gap, germanium, where r²SCAN has the right sign but over twice the size. No saddle's anisotropy was checked. A migration volume can depend on the supercell's size, mostly in oxides and Ge. In r²SCAN a larger supercell changed 13 of 77 migration volumes by over 10% and 0.5 Å³, with a median of 19% among those. Ten of them were among the 32 in oxides, and two among the five in Ge.", "definitions": "Strain and stress are positive in tension. The conventional cell's a lies along x and its b in the plane of x and y, and tensors are listed as xx, yy, zz, yz, xz and xy. The elastic dipole is minus the formation energy's slope in the strain, with the atoms' chemical potentials fixed. The relaxation volume is that energy's slope in the pressure, where 1 Å³ is 6.24 meV/GPa. It's the crystal's change of volume at a fixed number of sites. An atom's listed neighbours are only its nearest, and may leave out bonds that are over about a tenth longer. The barrier is the saddle's energy over the lowest form's, which needn't lie beside it, and leaves out the defect's formation. The migration dipole is the saddle's less the mean over the lowest form's orientations, and a positive migration volume means that pressure raises the barrier. Under biaxial strain the crystal is a film on the named plane with a free face, and under uniaxial stress a bar along the named direction with free sides, both by linear elasticity.", "notes": ["By the search, a change of spin on the way could lower the barrier.", "Another form lay within 0.15 eV of the lowest, and could fall below it under strain.", "This charge needn't be the stable one at a given Fermi level.", "The series changes the barrier by more than the margin at which the search met another path's top. No such rival was strained, so at the larger strains this needn't be the barrier to travel.", "Without strain, one such path runs only along one line, or any equivalent one, and the search found none as low that spreads further.", "All the methods share a supercell and k-point that needn't have the host's symmetry. Where an unpaired electron has nearly equal orbitals to choose from, that can pick one or turn the dipole.", "At a biaxial strain of -2% in r²SCAN, the saddle may have changed its form, as an atom moved 0.57 Å and its spin moved."], "host_crystal": {"space_group": "Pca2_1", "a_b_c_Å": {"r²SCAN": [5.246, 5.03, 5.059], "HSE06": [5.245, 5.034, 5.061], "PBEsol": [5.228, 5.018, 5.042]}, "volume_per_atom_Å3": {"r²SCAN": 11.12, "HSE06": 11.14, "PBEsol": 11.02}, "bulk_modulus_GPa": {"r²SCAN": 223, "HSE06": 222, "PBEsol": 222}, "elastic_constants_in_r²SCAN_GPa": {"C11": 391, "C12": 149, "C13": 112, "C22": 419, "C23": 134, "C33": 411, "C44": 98, "C55": 94, "C66": 138}, "band_gap_eV": {"r²SCAN": 4.94, "HSE06": 6.09, "PBEsol": 4.34}, "gap_under_pressure_meV_per_GPa": {"r²SCAN": 11.1, "HSE06": 8.8, "PBEsol": 11.4}}, "lowest_form": {"charge": 0, "net_spin_μB": 1, "structure_in_r²SCAN": {"point_group_within_0.04_Å": "1", "in_words": "One Mn lies between the sites, with 5 O at 1.90 to 2.12 Å, 3 Hf at 2.45 to 2.56 Å and 1 Hf at 2.72 Å. The largest moments, in μB, are 1.11 on Mn.", "nearest_atoms_Å": ["Mn 0.00 0.00 0.00", "O 1.33 0.82 -1.08", "O -0.88 -1.37 1.09", "O -0.08 1.26 1.52", "O -0.62 -1.24 -1.42", "O -1.37 1.36 -0.88", "Hf -2.42 -0.37 -0.16", "Hf 0.40 2.52 -0.22", "Hf 0.83 -0.47 2.37", "Hf 0.43 -2.68 -0.12"]}, "Bader_charges_and_volumes_in_r²SCAN": "Mn +0.66 e and 9.3 Å³; the perfect host's Hf +2.74 e and 9.8 Å³; the perfect host's O -1.37 e and 11.8 Å³", "elastic_dipole_eV": {"r²SCAN": [14.7, 13.1, 13.2, -3.2, 2.6, -1.8], "HSE06": [14.6, 12.8, 12.8, -3.1, 2.8, -1.8], "PBEsol": [13.9, 11.8, 12.6, -3.0, 2.4, -1.7]}, "relaxation_volume_Å3": {"r²SCAN": 9.9, "HSE06": 9.8, "PBEsol": 9.3}}, "saddle": {"charge": 0, "net_spin_μB": 1, "structure_in_r²SCAN": {"point_group_within_0.04_Å": "1", "in_words": "One Mn lies between the sites, with 2 O at 1.87 to 1.92 Å, 1 O at 2.08 Å and 2 Hf at 2.31 to 2.32 Å. One O has 1 Mn at 1.87 Å and 3 Hf at 2.03 to 2.16 Å, and lies 0.57 Å from a site of O, which in the perfect crystal has 4 neighbours at a mean 2.18 Å. The host's other largest moves are O by 0.43 Å and Hf by 0.39 Å. The largest moments, in μB, are 0.68 on Mn and 0.13 on Hf.", "nearest_atoms_Å": ["Mn 0.21 -0.90 0.16", "O -0.21 0.90 -0.16", "O 1.06 -2.48 0.85", "Hf -0.95 1.96 1.40", "O -1.73 -1.46 0.68", "Hf 1.36 1.88 -1.15", "Hf -1.46 -0.39 -1.38", "Hf 2.01 -0.57 1.57"]}, "Bader_charges_and_volumes_in_r²SCAN": "Mn +0.65 e and 10.6 Å³; O -1.32 e and 9.8 Å³", "elastic_dipole_eV": {"r²SCAN": [22.9, 21.9, 17.1, -3.4, 8.5, -3.2], "HSE06": [25.2, 23.3, 19.6, -0.5, 10.6, -2.2], "PBEsol": [21.1, 19.1, 16.3, -3.1, 7.7, -3.4]}, "relaxation_volume_Å3": {"r²SCAN": 14.8, "HSE06": 16.5, "PBEsol": 13.5}}, "hop": {"largest_moves_between_its_ends": "Mn by (1.5, 0.0, -2.5) Å", "barrier_eV": {"r²SCAN": 2.2, "HSE06": 2.29, "PBEsol": 2.54}, "migration_dipole_eV": {"r²SCAN": [8.2, 8.8, 3.8, -3.4, 8.5, -3.2], "HSE06": [10.6, 10.5, 6.8, -0.5, 10.6, -2.2], "PBEsol": [7.2, 7.3, 3.7, -3.1, 7.7, -3.4]}, "migration_volume_Å3": {"r²SCAN": 4.9, "HSE06": 6.7, "PBEsol": 4.3}, "slopes_of_the_barrier": {"meV_per_%_of_biaxial_strain": {"(0 0 1)": {"r²SCAN": -147, "HSE06": -172, "PBEsol": -121}}, "meV_per_%_of_strain_under_uniaxial_stress": {"[1 0 0]": {"r²SCAN": -49, "HSE06": -64, "PBEsol": -41}}}, "classical_rates_with_an_assumed_prefactor_of_1e13_per_s": {"at_400_°C": {"log10_of_hops_per_s": {"r²SCAN": -3.5, "HSE06": -4.2, "PBEsol": -6.0}, "factor_at_1_GPa_of_pressure": {"r²SCAN": 0.59, "HSE06": 0.49, "PBEsol": 0.63}, "range_of_the_methods_in_decades": 2.5}}}, "agreement_of_the_methods": "Each of the defect's volumes and slopes has 3 methods. Of the 5 that aren't close to zero, they agree on every sign, and their range is a median 30% of the largest size.", "series_in_r²SCAN": {"hydrostatic_pressure": {"volume_change_%": [-1.5, 0.0, 1.5], "pressure_GPa": [3.49, 0.0, -3.19], "lowest_form": {"change_in_formation_energy_meV": [211, 0, -201], "mean_distance_from_Mn_to_its_5_nearest_O_Å": [1.984, 1.99, 1.996]}, "saddle": {"change_in_formation_energy_meV": [311, 0, -309], "mean_distance_from_Mn_to_its_3_nearest_O_Å": [1.944, 1.957, 1.976]}, "barrier_eV": [2.303, 2.204, 2.096]}, "biaxial_strain_on_(0 0 1)": {"strain_%": [-2.0, -1.0, 0.0, 1.0, 2.0], "stress_GPa": [-10.48, -5.03, 0.0, 4.53, 8.4], "volume_change_per_unit_strain": 1.4, "lowest_form": {"change_in_formation_energy_meV": [409, 202, 0, -196, -382], "mean_distance_from_Mn_to_its_5_nearest_O_Å": [1.977, 1.983, 1.99, 1.997, 2.006]}, "saddle": {"change_in_formation_energy_meV": [655, 343, 0, -351, -715], "mean_distance_from_Mn_to_its_3_nearest_O_Å": [1.906, 1.935, 1.957, 1.983, 2.009]}, "barrier_eV": [2.45, 2.345, 2.204, 2.049, 1.871]}, "uniaxial_stress_along_[1 0 0]": {"strain_%": [-1.0, 0.0, 1.0], "stress_GPa": [-3.38, 0.0, 3.15], "volume_change_per_unit_strain": 0.52, "lowest_form": {"change_in_formation_energy_meV": [85, 0, -85], "mean_distance_from_Mn_to_its_5_nearest_O_Å": [1.989, 1.99, 1.991]}, "saddle": {"change_in_formation_energy_meV": [130, 0, -137], "mean_distance_from_Mn_to_its_3_nearest_O_Å": [1.945, 1.957, 1.972]}, "barrier_eV": [2.249, 2.204, 2.152]}}, "run_times": ["r²SCAN relaxation and search for lower states of the perfect supercell, in the DFT code (144 atoms): 171 s on 16 vCPUs (AMD EPYC).", "r²SCAN relaxation and search for lower states, in the DFT code (145 atoms): 654 s on 16 vCPUs (AMD EPYC 9755).", "r²SCAN relaxations and searches for lower states under strain of the perfect supercell, in the DFT code, 3 runs (144 atoms): 252 to 462 s each on 16 vCPUs (AMD EPYC).", "r²SCAN relaxations and searches for lower states under strain, in the DFT code (145 atoms): 5,093 s on 16 vCPUs (Intel Xeon).", "r²SCAN saddle search and search for lower states, in the DFT code (145 atoms): 8,266 s on 16 vCPUs (AMD EPYC 9755).", "r²SCAN saddle searches and searches for lower states under strain, in the DFT code (145 atoms): 31,925 s on 16 vCPUs (Intel Xeon).", "HSE06 relaxation and search for lower states of the perfect supercell, in the DFT code (144 atoms): 43 s on one H200.", "HSE06 relaxation and search for lower states, in the DFT code (145 atoms): 55 s on one H100.", "HSE06 saddle search and search for lower states, in the DFT code (145 atoms): 474 s on one H100.", "PBEsol relaxation and search for lower states of the perfect supercell, in the DFT code (144 atoms): 105 s on 8 vCPUs (AMD EPYC).", "PBEsol relaxation and search for lower states, in the DFT code (145 atoms): 295 s on 8 vCPUs (Intel Xeon).", "PBEsol saddle search and search for lower states, in the DFT code (145 atoms): 2,597 s on 8 vCPUs (Intel Xeon)."]}